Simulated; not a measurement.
{"formula": "K2NiRh2Se6", "space_group": "C2/m", "property": "effective masses", "method": {"name": "r²SCAN without spin–orbit coupling or phonons, as the bare bands' conductivity masses, averaged over each edge's carriers at 300 K", "program": "The DFT code and BoltzTraP2 26.3.1"}, "notes": ["A carrier's mass is the harmonic mean over directions.", "The distance to the next band is the least at one k-point, among the states within 0.1 eV of the edge.", "Coordinates of k are in the reciprocal axes of the conventional cell."], "caution": "Some of these results are doubtful; see the notes after them.", "values": {"electron_mass_mₑ": 0.7, "electron_masses_by_direction_mₑ": {"along b": 0.5, "at 6° from a": 0.69, "at 6° from the normal to the ab plane": 1.1}, "electron_density_of_states_mass_mₑ": 1.8, "effective_density_of_conduction_states_at_300_K_per_cm3": 6e+19, "conduction_bottom_at": "near k = (0.25, 0.74, 0.22)", "distance_to_the_next_conduction_band_eV": 0.18, "hole_mass_mₑ": 3.9, "hole_masses_by_direction_mₑ": {"at 5° from a": 2.8, "along b": 3.0, "at 5° from the normal to the ab plane": 15}, "hole_density_of_states_mass_mₑ": 8.8, "effective_density_of_valence_states_at_300_K_per_cm3": 6.5e+20, "valence_top_at": "Γ", "distance_to_the_next_valence_band_eV": 0.0}, "structure": {"cell": {"a": 6.431, "b": 11.142, "c": 7.746, "beta": 106.71}, "sites": [["K", "4g", 0, 0.17, 0], ["Ni", "2c", 0, 0, 0.5], ["Rh", "4h", 0, 0.3323, 0.5], ["Se", "4i", 0.2679, 0, 0.3324], ["Se", "8j", 0.2205, 0.1609, 0.6665]], "relaxed_in": "r²SCAN", "starting_structure": "a calculated one from the Alexandria database"}, "ground_state": {"method": "r²SCAN", "program": "dft", "energy_above_hull_meV_per_atom": 15, "magnetic_order": "none"}, "notes_on_the_results": {"notes": ["The remaining notes are on the crystal's structure and ground state.", "At its size, the gap in r²SCAN is typically 20 to 40% too narrow, by our tests, and can be under half the real one."], "on_the_method": {"known_error": "We have no test on bands as narrow as its holes', whose masses depend strongly on the functional, and whose real carriers often hop as small polarons."}}, "run_times": {"this_property": ["r²SCAN single point with band energies, 5 runs (11 atoms, 100 k-points): from 18 s (bands at 250 k-points) to 32 s (bands at 320 k-points) on 16 vCPUs (Intel Xeon), summing to 1.9 min.", "r²SCAN single point with band energies (11 atoms, 100 k-points, bands at 2 k-points): 19 s on 4 vCPUs (Intel Xeon).", "BoltzTraP2, band interpolation and Boltzmann transport (11 atoms, 6 bands, 568 irreducible k-points): 6 s on 4 vCPUs (AMD EPYC).", "Together these used 32 vCPU-minutes."]}}